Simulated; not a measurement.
{"formula": "Rb3NiO2", "space_group": "P4_12_12", "property": "effective masses", "method": {"name": "r²SCAN without spin–orbit coupling or phonons, as the bare bands' conductivity masses, averaged over each edge's carriers at 300 K", "program": "The DFT code and BoltzTraP2 26.3.1"}, "notes": ["A carrier's mass is the harmonic mean over directions.", "The distance to the next band is the least at one k-point, among the states within 0.1 eV of the edge.", "A density-of-states mass is that of one band with both spins which would hold as many carriers.", "The moments are held in their order, which a real crystal may have lost at 300 K. Another order, even of nearly the same energy, can halve or double a heavy mass.", "The remaining notes are on the crystal's structure and ground state.", "r²SCAN can choose the wrong magnetic order, or give one to a crystal that really has none."], "caution": "Some of these results are doubtful; see the notes after them.", "values": {"electron_mass_mₑ": 5.4, "electron_masses_by_direction_mₑ": {"in the ab plane": 4.1, "along c": 14}, "electron_density_of_states_mass_mₑ": 4.1, "effective_density_of_conduction_states_at_300_K_per_cm3": 2.1e+20, "conduction_bottom_at": "M", "distance_to_the_next_conduction_band_of_its_spin_eV": 0.0, "distance_to_the_conduction_bottom_of_the_other_spin_eV": 0.38, "hole_mass_mₑ": 24, "hole_masses_by_direction_mₑ": {"in the ab plane": 25, "along c": 23}, "hole_density_of_states_mass_mₑ": 8.9, "effective_density_of_valence_states_at_300_K_per_cm3": 6.6e+20, "valence_top_at": "Γ", "distance_to_the_next_valence_band_of_its_spin_eV": 0.0, "distance_to_the_valence_top_of_the_other_spin_eV": 0.49}, "structure": {"cell": {"a": 6.282, "c": 14.517}, "sites": [["Rb", "4a", 0.0361, 0.0361, 0], ["Rb", "8b", 0.0164, 0.4834, 0.6249], ["Ni", "4a", 0.5027, 0.5027, 0], ["O", "8b", 0.1928, 0.2015, 0.2412]], "relaxed_in": "r²SCAN", "starting_structure": "a calculated one from the Materials Project"}, "ground_state": {"method": "r²SCAN", "program": "dft", "energy_above_hull_meV_per_atom": 0, "magnetic_order": "ferromagnetic", "kind_of_order_is_decided_in_this_method": false}, "notes_on_the_results": {"notes": ["Two bands of one spin meet at the conduction bottom, to within 5 meV.", "HSE06 puts the conduction bottom at Γ, so the electrons' masses may differ from these.", "The gap of these bands, 0.75 eV, is well under HSE06's, 2.36, but HSE06 can overstate the gaps of such compounds, so either may be the nearer.", "A check of the slopes at some points suggests that the interpolation makes the holes about 8% too heavy.", "The remaining notes are on the crystal's structure and ground state.", "The magnetic order is undecided, since the lowest states are too close to rank with confidence.", "The gap depends on the order: in r²SCAN and on the same k-points, another state, with opposed spins and no net moment, has a gap that is 0.12 eV wider.", "Without a U, the gap in r²SCAN of a compound with moments on an open d shell can be several times too narrow."], "on_the_method": {"known_error": "We have no test on magnets or on bands as narrow as its electrons' and holes', whose masses depend strongly on the functional, and whose real carriers often hop as small polarons."}}, "run_times": {"this_property": ["r²SCAN single point with band energies, 5 runs (24 atoms, 108 k-points, spin-polarised): from 34 s (bands at 9 k-points) to 4.6 min (bands at 320 k-points) on 16 vCPUs (AMD EPYC), summing to 10 min.", "BoltzTraP2, band interpolation and Boltzmann transport (24 atoms, 11 bands, 90 irreducible k-points): 4 s on 4 vCPUs (AMD EPYC).", "Together these used 2.8 vCPU-hours."]}}